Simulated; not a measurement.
{"property": "adsorption energy", "adsorbate": "CH2F2", "adsorbate_name": "difluoromethane", "adsorbate_formula": "CH2F2", "surface": "bare RuAl(110)", "series": ["Adsorption of the fluoromethanes on bare RuAl(110), changing the number of F", "Adsorption of compounds of C on bare RuAl(110), changing the ligands", "Adsorption of CH2F2 on bare silicides and aluminides, changing the compound"], "definition": "The energy of the slab with one adsorbate, less those of the relaxed clean slab and the free adsorbate, so that a negative one means binding. It has no zero-point, thermal or spin–orbit term.", "method": "Plane-wave PAW DFT in our DFT code, with a dipole correction and Gaussian smearing of 0.2 eV, extrapolated to none. r²SCAN+rVV10 relaxed the slabs at a cutoff of 570 eV with a shifted 2×2 mesh, and their energies are single points with a Γ-centred 3×3 mesh. rev-vdW-DF2 and vdW-DF2 each relaxed the lowest structure and its references again, with no search of its own (so a looser form may be lower in it) and with the slab scaled to its own lattice, at 510 eV (570 for vdW-DF2). VASP 6.6.1 repeated the main single points at 600 eV, from two starts of the spins and with a free moment. Its slabs had real-space projectors, and each of their starts began with a rough run in RPBE. The free adsorbate is in a box, at Γ with 0.01 eV of smearing. Our DFT code's cutoffs are the middle of a smooth edge, and its single points have its search for lower electronic states. The slab's runs have no spin, though r²SCAN+rVV10 would lower the clean one's free energy at this smearing by 0.04 eV by making it magnetic, which is probably an artefact.", "slab": "The slab was cut from the bulk crystal, with 4 atomic layers. The lowest 2 are held at the bulk's places. Its cell has 32 Ru and 32 Al, and one adsorbate on one side, which is 1.00 per nm².", "search": "The learned potential PET-MAD with D3 and another learned potential proposed poses from 208 starts and 48 further moves. DFT took a few steps in 10 trials, and went on to relax 4. The search was for the whole molecule, and didn't look for its reactions, whose products may lie much lower. Starts were put in contact, so a barrier may lie between the gas and a structure here.", "known_errors": "Against 16 measured energies of NH₃ and small organic molecules on Cu, Ag, Au and Pt, r²SCAN+rVV10 failed our check. It missed them by 0.22 eV on average (31% of their mean), always binding too strongly, and changes between like cases by 0.22 eV (42%). The other methods' errors in the energies were 11% in rev-vdW-DF2, 34% in vdW-DF2 and 55% in RPBE (4 cases). None of those adsorbates had F. Against the RPA on its own structures, on Cu, Ru, Mo and TiN, r²SCAN+rVV10 bound molecules more strongly by 0.42 eV on average (44%, in 38 cases), and atoms and radicals by 0.45 eV (12%, in 17). rev-vdW-DF2 did so by 21% and 13%. In 70 random cases, two searches that were at least as thorough as this one differed by over 0.05 eV in five (by up to 1.2 eV, or about 50%), and in a sixth only one of them found a minimum with the molecule whole. So a lower structure is missed in a few per cent or more. In 25 cases, 1.3 to 2 times the area moved the energy by 0.02 eV on average (1%), and 0.19 at most. On ten metallic faces two more held layers moved CO's and O's energies by 0.06 eV on average (2%), and by 0.13 at most.", "adsorption_energy_eV": {"r²SCAN+rVV10": -0.34, "rev-vdW-DF2": -0.21, "vdW-DF2": -0.21, "r²SCAN+rVV10 in VASP": -0.34}, "agreement": "The 3 functionals agree on the sign. They span 0.13 eV, or 38% of r²SCAN+rVV10's value.", "in_r²SCAN+rVV10": {"geometry": {"about": "A bond here is a distance within 0.4 Å of the sum of two covalent radii, or 0.3 Å with H.", "binding": "No atom of it is within bonding distance of the surface, and it has no ordinary hydrogen bond.", "pair_that_comes_nearest_to_a_bond_ang": {"adsorbate F to surface Ru": 2.77}, "height_of_its_lowest_F_over_the_outermost_Al_and_Ru_ang": 2.77, "its_most_changed_bonds_free_and_adsorbed_ang": {"C–F": [[1.359, 1.367], [1.36, 1.367]], "C–H": [[1.092, 1.09], [1.092, 1.092]]}, "largest_move_in_the_slab_but_for_H_ang": {"Al": 0.04}, "shortest_distance_to_its_periodic_images_ang": 8.32}, "parts_of_the_energy_eV": {"straining_the_slab": 0.01, "straining_the_adsorbate": 0.01, "joining_the_two_in_those_shapes": -0.36}, "rVV10's_term_within_the_whole_eV": -0.18, "bader_charges_e": {"net_on_the_adsorbate's_atoms": -0.04}, "dipole_of_the_free_adsorbate_debye": 1.88, "work_function_clean_and_covered_eV": [4.82, 4.1], "d_band_centre_of_the_clean_site_from_the_fermi_level_eV": {"Ru": -0.92}, "vibrations": {"about": "Harmonic and unscaled. The slab is fixed. Modes against the surface are rough, and those under 100 cm⁻¹ aren't listed.", "free_per_cm": [3103, 3029, 1525, 1446, 1267, 1182, 1109, 1067, 528], "adsorbed_per_cm": [3122, 3035, 1506, 1434, 1261, 1168, 1081, 1013, 518, 149, 104], "change_of_zero_point_energy_on_adsorption_eV": 0.02}, "other_relaxed_structures": [{"binding": "Its F is near enough to the surface's Ru for a long or partial bond.", "closest_bonds": ["adsorbate F (which had bonds to 1 C) to surface Ru, 2.60 Å"], "energy_from_the_same_zero_eV": -0.34}, {"binding": "Its H is near enough to the surface's Ru for a long or partial bond.", "closest_bonds": ["adsorbate H (which had bonds to 1 C) to surface Ru, 2.19 Å"], "energy_from_the_same_zero_eV": -0.28}], "structure": {"about": "In Å, from the slab's nearest atom, with z along the outward normal.", "cell_ang": [[11.907, 0.0, 0.0], [-5.954, 8.42, 0.0], [0.0, 0.0, 23.0]], "adsorbate": ["C -1.47 0.56 3.28", "H -1.46 0.39 4.35", "H -1.47 1.61 2.97", "F -2.58 -0.05 2.76", "F -0.36 -0.05 2.75"], "nearest_atoms_of_the_slab": ["Ru 0.00 0.00 0.00", "Ru -2.96 0.00 0.00", "Al -1.48 2.12 -0.07", "Al -1.48 -2.13 -0.05", "Al 1.49 -2.10 -0.03", "Al -4.45 -2.10 -0.03", "Al 1.50 2.09 -0.03", "Al -4.45 2.10 -0.03", "Ru 0.02 4.21 -0.03", "Ru -2.97 4.21 -0.03"]}}, "as_the_other_functionals_relaxed_it": {"rev-vdW-DF2": {"lattice_longer_by_percent": 0.5, "distance_from_its_F_to_Ru_ang": 3.05}, "vdW-DF2": {"lattice_longer_by_percent": 2.7, "distance_from_its_F_to_Ru_ang": 3.25}}, "orbital_levels_from_the_vacuum_eV": {"about": "An empty level within 1.2 eV of the vacuum is left out.", "r²SCAN+rVV10": {"free_adsorbate": {"highest_filled": -8.54}}}, "runs_below": "They are those on the slab with its adsorbate, and any that ran out of memory. The references' had like inputs, and are left out with their warnings. The first steps were stopped after six on purpose, which our DFT code can call a failure.", "run_times": ["relaxations with a learned potential, and not DFT (69 atoms): 19 s on one shared H100.", "search for poses with the learned potential PET-MAD-S 1.6.0 and D3 (69 atoms): 563 s on 16 vCPUs (AMD EPYC).", "r²SCAN+rVV10 first steps from several poses in our DFT code, 3 runs (69 atoms): 334 to 505 s each on 8 vCPUs (AMD EPYC, Intel Xeon).", "r²SCAN+rVV10 relaxation in our DFT code, 2 runs (69 atoms): 44 to 118 s each on 8 vCPUs (AMD EPYC).", "r²SCAN+rVV10 forces at displaced structures, for vibrations, in our DFT code (69 atoms): 1,625 s on 8 vCPUs (Intel Xeon).", "r²SCAN+rVV10 single point in our DFT code, 4 runs (69 atoms): 291 to 684 s each on 8 vCPUs (Intel Xeon).", "rev-vdW-DF2 relaxation in our DFT code (69 atoms): 93 s on 8 vCPUs (AMD EPYC).", "rev-vdW-DF2 single point in our DFT code (69 atoms): 55 s on 8 vCPUs (AMD EPYC).", "vdW-DF2 relaxation in our DFT code (69 atoms): 236 s on 8 vCPUs (AMD EPYC).", "vdW-DF2 single point in our DFT code (69 atoms): 62 s on 8 vCPUs (AMD EPYC)."]}